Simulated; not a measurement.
{"formula": "SrPtTeO6", "space_group": "P312", "property": "large polarons", "method": {"name": "r²SCAN, by Fröhlich's model and Feynman's solution of it, from the band masses, the Born charges and the vibrations at Γ", "program": "dft", "known_error": "In our tests on six simple semiconductors and halides, the electrons' coupling lay within 20% of the value that follows from measurements in five (listed by Devreese, arXiv:cond-mat/0004497) and was half of it in CuCl (whose measured phonon we took from memory), and holes, edges of d or f bands and compounds of Pb, Bi or Po weren't tested."}, "notes": ["Spin–orbit coupling is left out. Where an edge is made of the levels of Pt or Te, other than s levels, it can change that carrier's mass severalfold, and the other values change with the mass.", "Masses are in electron masses, at the polar phonons' energy from each band edge, and α is the Fröhlich coupling. The model leaves out short-range forces, which can trap a carrier whatever its α.", "Here k is in the reciprocal vectors of the cell that is given.", "The remaining notes are on the crystal's structure and ground state.", "In our tests on compounds of Rh, Ir, Pd, Pt or Au with oxygen or a halogen, the gap in r²SCAN was typically 30 to 50% narrower than HSE06's, which may itself be too wide."], "caution": "Some of these results are doubtful; see the notes after them.", "structure": {"cell": {"a": 5.232, "c": 5.404}, "sites": [["Sr", "1a", 0, 0, 0], ["Pt", "1d", "1/3", "2/3", 0.5], ["Te", "1f", "2/3", "1/3", 0.5], ["O", "6l", 0.3734, 0.01, 0.6998]], "relaxed_in": "r²SCAN", "starting_structure": "a calculated one, made by putting other elements into a structure from the Materials Project or the Crystallography Open Database and relaxing it with the learned potential PET-OMat"}, "values": {"electron_frohlich_coupling": 4.1, "electron_polaron_binding_meV": 206, "electron_polaron_mass_m_e": 8.0, "hole_frohlich_coupling": 4.58, "hole_polaron_binding_meV": 239, "hole_polaron_mass_m_e": 17, "mean_longitudinal_polar_phonon_meV": 48}, "ground_state": {"method": "r²SCAN", "program": "dft", "energy_above_hull_meV_per_atom": 0, "magnetic_order": "none"}, "notes_on_the_results": {"notes": ["ε∞ is 4.06 and ε₀ is 8.68, and 1/ε∞ − 1/ε₀, as a mean over directions, is 0.133. The longitudinal polar modes that screen most lie between 19 and 85 meV. One mean stands for them only roughly.", "Electrons, at a point near k = (0.66, −0.33, 0.22): the conductivity mass is 2.8, and α uses ⟨√m⟩² = 2.8. Summed over the polar modes, α is 4.10, and with a mean phonon of 47 meV the length √(ħ/2mω) is 5.3 Å. The polaron is bound by 206 meV, and its mass is 8.0. By direction and band, the masses run from about 2.0 to 7.4 or more, so one mass stands for them only roughly. So heavy a carrier, with so short a length, may really be a small polaron, which this model doesn't describe.", "Holes, at M: the conductivity mass is 4.8, and α uses ⟨√m⟩² = 3.9. Summed over the polar modes, α is 4.58, and with a mean phonon of 49 meV the length √(ħ/2mω) is 4.5 Å. The polaron is bound by 239 meV, and its mass is 17. So heavy a carrier, with so short a length, may really be a small polaron, which this model doesn't describe. Another valley at L, 0.12 eV further from the gap, is left out.", "Each band within 0.12 eV of an edge is calculated out to 0.4 Å⁻¹ from it, and interpolated smoothly between the calculated directions. The conductivity mass is from the carriers' mean squared speed in those bands, by Boltzmann's weights. Their kT is set to two fifths of the phonons' energy, so that a parabolic band's current would be carried at that energy.", "For the coupling and the range of masses, a band is taken as a parabola in each direction, which understates α and the polaron's mass where it flattens further out. Where it doesn't reach the phonons' energy, the parabola is fitted where it comes nearest to that, and is rough. In the coupling, a split-off band counts by its Boltzmann factor at 300 K, or is left out if it's over 0.04 eV away and flat in some direction. A polaron's mass is the conductivity mass times the factor that Feynman's whole solution gives for the ellipsoid that best fits its band."]}, "run_times": {"this_property": ["r²SCAN DFPT Γ-point phonons, permittivity and Born charges with their ground state (9 atoms, 5×5×5 k-mesh, further k-points of its own for the field's response): 22 s on 16 vCPUs (AMD EPYC).", "r²SCAN single point with band energies, 6 runs (9 atoms, 81 k-points): from 7 s (bands at 7 k-points) to 20 s (bands at 197 k-points) on 4 vCPUs (AMD EPYC), summing to 68 s.", "Together these used 10 vCPU-minutes."]}}